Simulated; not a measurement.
{"formula": "LaTe2S", "space_group": "Cmcm", "property": "optical response and colour of a metal", "method": {"name": "r²SCAN+rVV10", "program": "dft", "known_error": "In our tests on 21 metals, its reflectance near 633 nm missed the measured one by 4 percentage points in the median, but by 19 to 28 in copper, TiN and AuAl₂, and in an earlier test by 38 in VN."}, "notes": ["The spectrum is that of independent particles, without local fields or spin–orbit coupling. The free electrons' damping isn't calculated, but taken as 0.1 eV. The transitions between bands are smeared by 0.1 eV, and their lifetimes, which would smooth peaks and dips, are left out.", "Local fields would change ε most for light polarised perpendicular to its layers. r²SCAN+rVV10 misplaces the f levels of La, so the transitions from or to them are unreliable.", "The lowest plasmon is taken as the first energy at which ε₁ rises through zero with an ε₂ under 2, or under 5 if that zero is sharp. The strongest peak of energy loss can lie far higher. Over 8 eV ε₁ often grazes zero, so the plasmon can be many eV wide, and another zero could have counted. Its energy hasn't been tested against measurement."], "values": {"unscreened_plasma_energy_of_free_electrons_eV": 6.48, "least_unscreened_plasma_energy_over_polarisations_eV": 0.23, "polarisation_of_plasmon_and_onset": "along a", "lowest_plasmon_eV": 15.25, "interband_onset_eV": null, "reflectance_percent": {"450 nm": 47, "550 nm": 58, "633 nm": 59, "650 nm": 61}, "permittivity_at_633_nm": {"ε1": -4.4, "ε2": 4.1}, "interband_ε2": {"0.5 eV": 13, "0.75 eV": 22, "1 eV": 7.0, "1.25 eV": 3.2, "1.5 eV": 1.9, "2 eV": 3.6, "3 eV": 2.7, "5 eV": 8.6}, "plasmonic_quality_−ε1/ε2_at_633_nm": 1.1, "colour_CIELAB": {"L*": 80, "a*": 1, "b*": 10, "C*": 10}, "sunlight_absorbed_by_an_opaque_piece_percent": 38, "daylight_through_a_10_nm_film_percent": 52, "width_of_hyperbolic_range_eV": 2.14, "absorption_of_a_small_sphere_in_water_um2_per_um3": {"400 to 700 nm": 33, "700 to 1350 nm": 1.1}, "mean_interband_ε2_from_800_to_2500_nm": 9.5}, "structure": {"cell": {"a": 4.27, "b": 25.263, "c": 4.255}, "sites": [["La", "4c", 0, 0.1817, 0.25], ["Te", "4c", 0, 0.5746, 0.25], ["Te", "4c", 0, 0.9255, 0.25], ["S", "4c", 0, 0.2955, 0.25]], "relaxed_in": "r²SCAN+rVV10", "starting_structure": "a calculated one from the Open Quantum Materials Database"}, "ground_state": {"method": "r²SCAN+rVV10", "program": "dft", "energy_above_hull_meV_per_atom": 0, "magnetic_order": "none"}, "notes_on_the_results": {"notes": ["A reflectance is a flat surface's at normal incidence, and the colour is that of its mirror reflection in daylight. They and ε are means over polarisations. The film is free-standing, and the sunlight is AM1.5G. The sphere is far smaller than the wavelength, and a value for a range is a mean over photon energy.", "The crystal is so anisotropic that the film is calculated from the whole tensor of ε, and not from its mean. The film's value is the daylight that passes through flat grains which are much wider than the wavelength, averaged over all their orientations, for unpolarised light that falls face on. A single crystal 10 nm thick would pass 37 to 65%, depending on its orientation. A film whose grains are far smaller than its thickness would pass 51%, by Bruggeman's effective medium. We haven't tested either model of the grains against a measured film, and grains of a size between them can give a value outside both.", "The free electrons' plasma energy is 6.48 eV (8.0 along a, 0.2 along b and 7.9 along c). The plasmon is given for light polarised along a, where the crystal conducts best. That polarisation's ε₁ first rises through zero at 3.22 eV, but with an ε₂ of 3.5 that is too damped to count as a plasmon. With such a loss a zero counts only if its width is under a fifth of its energy, and this one's width is 1.76 eV. The lowest zero that is sharp, or has little loss, is the plasmon at 15.25 eV.", "Up to 8 eV, the mean ε₂ of the transitions between bands has local peaks of 24 at 0.7 eV, 3.6 at 2.0 eV, 3.6 at 2.6 eV and 8.8 at 5.1 eV. For light polarised along a, the ε₂ of the transitions between bands is already over 1 at 0.3 eV, the lowest energy that is looked at, so no onset is given. A clear window, in which it stays under 1 just above the plasmon, is looked for only where the plasmon lies under 5 eV.", "At 633 nm, by axis, ε is −10 + 5.3i along a, 7.3 + 1.7i along b and −10 + 5.3i along c. Depending on the polarisation, it reflects 78% along a, 22% along b and 77% along c, a contrast of 56 points.", "Between 0.5 and 5 eV, a small sphere of it in water absorbs with its most prominent peak at 2.84 eV, where its cross-section for each volume is 62 μm² per μm³ and ε is −2.9 + 3.2i for the polarisation that absorbs most. The sphere's plasmon needs ε₁ near −3.5 and a small ε₂.", "From 0.3 eV, the lowest energy that is looked at, to 2.44 eV the crystal is hyperbolic: ε₁ is negative for one polarisation and positive for another, and in both larger in size than ε₂. The loss matters least at 1.48 eV, where ε is −26 + 4.8i along a, 9.6 + 0.12i along b and −26 + 4.9i along c. Its upper end is set by the negative ε₁, and just beyond it ε is −4.5 + 4.6i along a. The next widest such range is from 2.58 to 2.80 eV."]}, "run_times": {"this_property": ["r²SCAN+rVV10 single point with independent-particle optics (8 atoms, 256 k-points, 128-point k-mesh for the optics, 139 bands, k·p interpolation between the k-points): 2.0 min on 4 vCPUs (AMD EPYC)."]}}